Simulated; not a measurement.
{"formula": "Mg2OSe", "space_group": "Pmmn", "property": "point defect", "of": {"defect": "N on O's site"}, "method": {"name": "HSE06 supercell at one k-point, with the atoms held where r²SCAN left them after a search in PBEsol, and corrected for its size", "program": "VASP 6.6.1, with our DFT code for the band gap and the permittivities, and pydefect 0.10.1 for the correction", "known_error": "Only two deep acceptors' levels were checked, which were 0.06 and 0.13 eV deeper than measured; it binds localised holes less deeply than our study in r²SCAN, by up to 2 eV in the widest gaps."}, "notes": ["Charges from +1 to −1 were calculated, in a supercell of 64 atoms whose images lie 10.9 Å apart. There, at one mean-value k-point, away from Γ, VASP relaxed nine defect structures with PBEsol, and then, with r²SCAN, the best at each charge that the defect held. A relaxation stops, often at its first step in the second functional, once it is predicted to gain under 4 meV more in the first or 8 meV in the second, and that gain is counted. One that runs out of steps may have up to 50 meV left. The size correction (after Kumagai and Oba) uses a static permittivity of 12.6 to 15.2 by axis.", "Only the nearest neighbours are listed, so longer bonds may be left out.", "The remaining notes are on the crystal's structure and ground state.", "The gap in r²SCAN is typically 20 to 30% too narrow, by our tests."], "caution": "Some of these results are doubtful; see the notes after them.", "values": {"host_band_gap_eV": 3.57, "stable_charges": [1, -1], "further_charges_may_be_stable": true, "transition_levels": [{"charges": "+1/-1", "above_valence_band_eV": 0.67, "below_conduction_band_eV": 2.9}]}, "structure": {"origin_choice": 2, "cell": {"a": 3.684, "b": 4.047, "c": 8.092}, "sites": [["Mg", "2a", 0.25, 0.25, 0.1697], ["Mg", "2b", 0.25, 0.75, 0.4538], ["O", "2a", 0.25, 0.25, 0.4237], ["Se", "2a", 0.25, 0.25, 0.8339]], "relaxed_in": "r²SCAN", "starting_structure": "a calculated one from the Alexandria database"}, "ground_state": {"method": "r²SCAN", "program": "our DFT code", "energy_above_hull_meV_per_atom": 71, "magnetic_order": "none"}, "notes_on_the_results": {"notes": ["VASP then ran HSE06 on four of the defect's structures and on the perfect cell, with the atoms held. Those are the states that were stable in r²SCAN or might become so, and the hybrid hasn't tested any other charge. The valence-band top is the perfect cell's highest level, moved by r²SCAN's step from its k-point to the true top, and the gap of 3.6 eV is HSE06's by our DFT code.", "As the Fermi level rises through the gap, the defect's charge goes from +1 to −1. (+1/−1) lies 0.67 eV above the valence-band top and 2.90 eV below the conduction-band bottom. It takes more than one electron at once, but there the charge 0 lies 0.02 eV higher, so near that a negative U isn't shown.", "Counting from the valence-band top, the study from r²SCAN's energies, in the same gap, has (+1/0) unsettled at 0.24 eV; (0/−1) at 1.08 eV. That study's energy at a charge of 0 isn't plain r²SCAN's, whose self-interaction tends to spread a carrier. The trapped hole's energy is taken from its orbital, as calculated in the same structure without that carrier.", "At a charge of −1, it has 5 Mg at 2.00 to 2.04 Å, where O had 5 Mg at 2.04 to 2.09 Å. At a charge of +1, it has 1 Se at 2.02 Å and 4 Mg at 2.06 Å, where O had 5 Mg at 2.04 to 2.09 Å (of which 1 Mg is now 3.15 Å away), and lies 0.8 Å off the site.", "With self-interaction taken out, the study in r²SCAN traps a hole 1.08 eV from the valence-band top, at a charge of 0. Methods can differ by half an eV or more on such a carrier, even on one structure.", "HSE06 often makes so wide a gap too narrow, by a few tenths of an eV or, in the widest, by over 2 eV, so levels may lie further from one edge or both than is given, and one just inside the true gap may be missed."]}, "run_times": {"this_property": ["Our DFT code, r²SCAN single point (8 atoms, 72 k-points): 5 s on 4 vCPUs (Intel Xeon 6975P-C).", "Our DFT code, HSE06 single point with band energies (8 atoms, 75 k-points, bands at 3 k-points): 28 s on 16 vCPUs (Intel Xeon).", "Our DFT code, r²SCAN single point with band energies (8 atoms, 160 k-points, bands at 4 k-points): 5 s on 4 vCPUs (AMD EPYC 9R45).", "Our DFT code, r²SCAN DFPT Γ-point phonons, permittivity and Born charges with their ground state (8 atoms, 72 k-points, 500-point k-mesh for the density and further k-points of its own for the field's response): 26 s on 16 vCPUs (AMD EPYC).", "pydefect, finite-size charge corrections, 17 runs: 2 to 4 s each on 4 vCPUs (AMD EPYC), summing to 46 s.", "Its runs, timed or not, include those on the perfect crystal, and the semilocal search for the defect's structures."]}}